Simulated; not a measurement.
{"formula": "Lu2S3", "space_group": "R-3c", "property": "quasiparticle band gap", "method": {"name": "G₀W₀ from r²SCAN, without phonons or spin–orbit coupling, but for the values that name the coupling", "program": "dft", "known_error": "In our tests on 44 semiconductors without heavy atoms, none an oxide, G₀W₀ from r²SCAN missed the measured band gap by 0.15 eV on average, and was more often too wide."}, "notes": ["For the gap with spin–orbit coupling, each band edge is moved as the coupling moves it in r²SCAN.", "Excitons absorb light below this gap: by some tens of meV in a covalent semiconductor, by up to several tenths of an eV in an oxide, and by 1 to 4 eV where molecular ions or separate groups, such as NO₂⁻ or VO₄³⁻, hold them.", "The DFT code gives the quasiparticle levels, and our own scripts extrapolate them in plane waves and k-points and interpolate them onto a denser mesh of k-points.", "Coordinates of k are in the reciprocal axes of the conventional cell.", "The remaining notes are on the crystal's structure and ground state.", "A real form can lie above another if it is made at high pressure or temperature. DFT can also misrank two forms, as r²SCAN puts rutile above anatase, and hcp Co above bcc."], "values": {"band_gap_eV": 4.07, "gap_type": "indirect", "valence_top_at": "Γ", "conduction_bottom_at": "zone-boundary point k = (0, 0.5, 1)", "least_direct_gap_eV": 4.43, "least_direct_gap_at": "zone-boundary point k = (0, 0.5, 1)", "numerical_error_eV": 0.06, "quasiparticle_weight_at_valence_top": 0.78, "quasiparticle_weight_at_conduction_bottom": 0.8, "gap_between_the_same_states_in_r²SCAN_eV": 2.88, "gap_between_the_same_states_with_bare_exchange_eV": 10.0, "band_gap_with_spin_orbit_eV": 4.03, "least_direct_gap_with_spin_orbit_eV": 4.39}, "measured": ["Measured: band gap 3.44 eV (295 K, optical absorption edge).", "Measured: band gap 3.2 eV."], "structure": {"cell": {"a": 6.715, "c": 18.195}, "sites": [["Lu", "12c", 0, 0, 0.1512], ["S", "18e", 0.3045, 0, 0.25]], "relaxed_in": "r²SCAN", "starting_structure": "a calculated one from the Materials Project"}, "ground_state": {"method": "r²SCAN", "program": "dft", "energy_above_hull_meV_per_atom": 16, "band_gap_eV": 2.86, "magnetic_order": "none"}, "notes_on_the_results": {"notes": ["In r²SCAN the conduction-band bottom lies elsewhere, at a point near k = (0.28, 0.33, 0.11). G₀W₀ puts the band there 0.06 eV above its own bottom.", "On 27 k-points, with the screening and the empty bands cut off at 100 eV, G₀W₀'s gap is an unconverged 3.90 eV. Extrapolating the mesh, from 16 and 27 points, changes that by +0.02 eV. Extrapolating the basis, by runs with harder PAW files and cutoffs of up to 260 eV on a coarser mesh, and by a remainder that is fitted to higher cutoffs in small cells, changes it by +0.16 eV. The numerical error is about ±0.06 eV, mostly from the basis.", "The remaining notes are on the crystal's structure and ground state.", "The crystal lies 16 meV per atom above another structure of this formula, one built by analogy with a form of Sc₂S₃, in space group Fddd."]}, "run_times": {"this_property": ["G₀W₀@r²SCAN quasiparticle energies with their ground state, 4 runs (10 atoms): from 11 s (4 k-points, 606 bands, 100 eV screening cutoff) to 29 s (16 k-points, 606 bands, 100 eV screening cutoff) on 4 vCPUs (Intel Xeon), summing to 81 s.", "G₀W₀@r²SCAN quasiparticle energies with their ground state, 2 runs (10 atoms): 11 s (3×3×3 k-mesh, 606 bands, 100 eV screening cutoff) and 34 s (4 k-points, 2,323 bands, 260 eV screening cutoff) on 16 vCPUs (AMD EPYC).", "r²SCAN single point with band energies, 2 runs (10 atoms, 50 k-points): 4 s (bands at 7 k-points) and 6 s (bands at 2 k-points) on 4 vCPUs (Intel Xeon 6975P-C).", "r²SCAN+SOC single point with band energies (10 atoms, 50 k-points, with a search for the band edges over many further k-points): 12 s on 16 vCPUs (Intel Xeon).", "Together these used 21 vCPU-minutes."]}}